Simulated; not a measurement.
{"formula": "YVO4", "space_group": "I4_1/a", "property": "infrared spectrum", "method": {"name": "r²SCAN, from the harmonic vibrations at Γ and the Born charges", "program": "dft", "known_error": "In our tests of r²SCAN on 200 measured infrared and Raman lines of 41 crystals, half of the frequencies were within 1.6% and nine in ten within 7%, soft ones worst, but no intensity was compared with a measurement."}, "notes": ["By symmetry, the optical modes are 3Ag + 5Bg + 5Eg, seen in Raman spectra alone; 4Au + 4Eu, seen in infrared spectra alone; and 3Bu, seen in neither.", "The lines are at their harmonic, transverse frequencies. Stability away from Γ wasn't calculated. Only some are described one by one, mostly the strongest. Intensities are areas, averaged over directions and for a mole of the formula as it's written. A relative one has the largest as 100, and is null where symmetry forbids the line. Brackets give the direction of the field that is absorbed. Only the main shares of the kinetic energy are given. A line with no motion named may still stretch bonds.", "The remaining notes are on the crystal's structure and ground state.", "A real form can lie above another if it is made at high pressure or temperature. DFT can also misrank two forms, as r²SCAN puts rutile above anatase, and hcp Co above bcc.", "In our tests on thirteen oxides of pentavalent V, the gap in r²SCAN was from 13% narrower than the measured one to 30% wider, and more often wider."], "values": {"infrared_active_lines": 8, "strongest_line_cm-1": 749, "its_intensity_km_per_mol": 3279, "total_intensity_km_per_mol": 6437, "highest_polar_longitudinal_frequency_cm-1": 920, "lines": [{"frequency_cm-1": 152, "symmetry": "Eg", "relative_intensity": null, "raman_active": true, "kinetic_energy": "Y 85%"}, {"frequency_cm-1": 173, "symmetry": "Eu (⊥ c)", "relative_intensity": 15, "raman_active": false, "kinetic_energy": "O 76%, Y 23%"}, {"frequency_cm-1": 199, "symmetry": "Au (∥ c)", "relative_intensity": 6, "raman_active": false, "kinetic_energy": "Y 50%, V 34%, O 16%"}, {"frequency_cm-1": 235, "symmetry": "Eu (⊥ c)", "relative_intensity": 18, "raman_active": false, "kinetic_energy": "O 45%, Y 33%, V 22%", "motion": "stretches Y–O"}, {"frequency_cm-1": 275, "symmetry": "Au (∥ c)", "relative_intensity": 8, "raman_active": false, "kinetic_energy": "O 85%", "motion": "bends VO₄ groups"}, {"frequency_cm-1": 362, "symmetry": "Eu (⊥ c)", "relative_intensity": 9, "raman_active": false, "kinetic_energy": "O 85%", "motion": "bends VO₄ groups"}, {"frequency_cm-1": 479, "symmetry": "Au (∥ c)", "relative_intensity": 3, "raman_active": false, "kinetic_energy": "O 97%", "motion": "bends VO₄ groups"}, {"frequency_cm-1": 736, "symmetry": "Au (∥ c)", "relative_intensity": 38, "raman_active": false, "kinetic_energy": "O 71%, V 29%", "motion": "stretches V–O antisymmetrically"}, {"frequency_cm-1": 749, "symmetry": "Eu (⊥ c)", "relative_intensity": 100, "raman_active": false, "kinetic_energy": "O 62%, V 38%", "motion": "stretches V–O antisymmetrically"}, {"frequency_cm-1": 847, "symmetry": "Ag", "relative_intensity": null, "raman_active": true, "kinetic_energy": "O 100%", "motion": "stretches V–O symmetrically"}], "all_absorbing_lines_cm-1": [173, 199, 235, 275, 362, 479, 736, 749], "their_relative_intensities": [15, 6, 18, 8, 9, 3, 38, 100]}, "structure": {"origin_choice": 2, "cell": {"a": 5.027, "c": 11.205}, "sites": [["Y", "4a", 0, 0.25, 0.125], ["V", "4b", 0, 0.25, 0.625], ["O", "16f", 0.1447, 0.0034, 0.2946]], "relaxed_in": "r²SCAN", "starting_structure": "a calculated one from the Materials Project"}, "measured": ["The measured highest Raman-active phonon that isn't an LO mode is 828 cm⁻¹, in a phase made by pressure, at room temperature, by Raman scattering (Jayaraman et al., Journal of Physics and Chemistry of Solids, 1987).", "A measured frequency includes anharmonicity, which a harmonic one leaves out, and a mode that the measurement doesn't see can lie higher."], "ground_state": {"method": "r²SCAN", "program": "dft", "energy_above_hull_meV_per_atom": 23, "magnetic_order": "none"}, "notes_on_the_results": {"notes": ["The Born charges, as means over directions and each element's atoms, are 4.49 for Y, 4.39 for V and −2.22 for O.", "The remaining notes are on the crystal's structure and ground state.", "The crystal lies 23 meV per atom above another structure of this formula, a measured one (COD 9009764) in space group I4_1/amd."]}, "run_times": {"this_property": ["r²SCAN DFPT Γ-point phonons, permittivity and Born charges with their ground state (12 atoms, 75 k-points): 56 s on 16 vCPUs (AMD EPYC)."]}}